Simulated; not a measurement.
{"material": "amorphous Si₆₄Zn₂₄Ti₁₂ oxide", "family": "silicate glasses and oxynitrides", "design": {"base": "Si", "second": "Ti", "second_percent": 12, "third": "Zn", "third_percent": 24, "fourth": null, "fourth_percent": 0, "nitrogen": 0}, "nominal_atomic_percent": {"O": 63.77, "Si": 23.19, "Ti": 4.35, "Zn": 8.7}, "method": "The learned potential PET-MAD-S 1.6 cooled 6 melts of about 99 atoms (starting temperature 3700 to 4300 K) at 82 to 94 K/ps, with its pressure corrected to DFT's, to 45% of their starting temperature, and then to 300 K in a few ps. r²SCAN+rVV10 then relaxed each glass's atoms and volume at 0 K. Springs kept the hot anions from pairing. So fast a quench leaves more disorder than a real glass has, and the composition may really crystallise or unmix. VASP then calculated the cells in r²SCAN+rVV10 at one k-point, without spin. A learned potential proposes how the ions follow a strain or a field, and directions in which it slides are pinned. That can leave one cell's modulus a fifth too high. The moduli are Voigt's averages, an upper bound. Neighbours are counted within 1.32 times the cation's usual distance to its three nearest anions, and their means are over the cations. The mean bond length averages each kind of bond's median. The formation energy is from the elements' crystals and molecules, with no correction. The electrons' responses are plain r²SCAN's. The spectrum is of independent electrons on a finer mesh, with the empty bands raised by HSE06's shift. Tauc's line is fitted where α is 30,000 to 200,000 per cm, and no gap is given where it ends well below the cells' lowest transitions. The index is at 633 nm, from ε∞ in a finite field, with that spectrum's dispersion.", "check_against_measurements": {"summary": "Against measurements on dense films and bulk glasses of oxides and oxynitrides, this method's mean error, and its root-mean-square error in a change, were: density 1% low and 5% (45 cases); Young's modulus 18% low and 21% (29 cases); index 1% high and 3% (34 cases); dielectric constant κ 3% low and 37% (76 cases); Tauc gap 13% low and 23% (31 cases, and 1 with no value). Over amorphous materials of all sorts, they were 1% high and 2% for 50 bond lengths, and 1% high and 13% for 53 coordination numbers. No formation energy or thermal conductivity was compared.", "properties": {"density": {"bar": "met", "least_change_taken_as_resolved": "12%"}, "Young's modulus": {"bar": "missed, with an error in a change of 21% (23% among films), against a bar of 11% and 64% for predicting no change", "least_change_taken_as_resolved": "26%"}, "refractive index": {"bar": "missed, with an error in a change of 4.1% among films, against a bar of 3.5% and 19% for predicting no change", "least_change_taken_as_resolved": "7%"}, "dielectric constant κ": {"bar": "missed, with an error in a change of 37% (45% among films), against a bar of 15% and 90% for predicting no change", "least_change_taken_as_resolved": "57%"}, "Tauc gap": {"bar": "missed, with an error in a change of 23%, against a bar of 9% and 39% for predicting no change", "least_change_taken_as_resolved": "26%"}, "mean bond length": {"bar": "missed, with an error in a change of 2.7% among films, against a bar of 2% and 22% for predicting no change", "least_change_taken_as_resolved": "4%"}, "mean coordination number": {"bar": "missed, with an error in a change of 13% (15% among films), against a bar of 10% and 69% for predicting no change", "least_change_taken_as_resolved": "17%"}}}, "density_g_per_cm3": {"mean": 2.853, "standard_error": 0.071, "cells": 6}, "youngs_modulus_gpa": {"mean": 62.706, "standard_error": 2.952, "cells": 6}, "refractive_index": {"mean": 1.633, "standard_error": 0.006, "cells": 4}, "static_dielectric_constant": {"mean": 6.632, "standard_error": 0.242, "cells": 4}, "tauc_gap_ev": {"mean": 4.786, "standard_error": 0.17, "cells": 4}, "mean_coordination": {"mean": 4.083, "standard_error": 0.027, "cells": 6}, "mean_bond_length_angstrom": {"mean": 1.74, "standard_error": 0.005, "cells": 6}, "formation_energy_ev_per_atom": {"mean": -2.742, "standard_error": 0.009, "cells": 6}, "neighbours": {"O": {"Si": {"number": 1.453, "median_distance_angstrom": 1.623}, "Ti": {"number": 0.324, "median_distance_angstrom": 1.845}, "Zn": {"number": 0.545, "median_distance_angstrom": 1.991}}, "Si": {"O": {"number": 4.0, "median_distance_angstrom": 1.623}}, "Ti": {"O": {"number": 4.731, "median_distance_angstrom": 1.845}}, "Zn": {"O": {"number": 3.981, "median_distance_angstrom": 1.991}}}, "spectrum": {"note": "Near and below the gap it includes the defect states that so fast a quench leaves.", "photon_energy_ev": [3.8, 4.3, 4.8, 5.3, 5.8, 6.3, 6.8, 7.3, 7.8], "epsilon_2": [0.0, 0.007, 0.026, 0.198, 0.502, 1.048, 1.109, 1.144, 1.272]}, "notes_on_the_results": {"remarks": ["HSE06's highest filled and lowest empty levels at Γ, which may be a defect's, lie 5.15, 4.67, 4.56, 4.28 eV apart in the cells. It puts the six levels on each side of the gap 1.36 eV further apart, on average, than r²SCAN does.", "Tauc's line is fitted to the cells' mean r²SCAN spectrum of independent electrons, raised by that much, where α is 30,000 to 200,000 cm⁻¹. α first reaches 10,000 cm⁻¹ at 5.05 eV and 100,000 cm⁻¹ at 5.95 eV.", "The cells' own indices are 1.637, 1.615, 1.635, 1.646, and those cells' mean density is 2.947 g/cm³."]}, "run_times": ["melt and quench on the learned potential PET-MAD-S 1.6, 6 runs (99 to 100 atoms): 3,544 to 7,157 s each on 4 vCPUs (AMD EPYC, Intel Xeon).", "r²SCAN+rVV10 relaxation in VASP, 6 runs (99 to 100 atoms): 539 to 3,194 s each on 16 vCPUs (AMD EPYC, Intel Xeon).", "r²SCAN response to a field in VASP, 4 runs (99 to 100 atoms): 961 to 3,193 s each on 16 vCPUs (AMD EPYC, Intel Xeon).", "r²SCAN response to a field in VASP (again, by damped steps, as the Born charges had missed their sum rule), 3 runs (99 to 100 atoms): 1,521 to 2,848 s each on 16 vCPUs (AMD EPYC, Intel Xeon).", "r²SCAN+rVV10 force constants in VASP, 4 runs (99 to 100 atoms): 1,146 to 1,745 s each on 16 vCPUs (AMD EPYC, Intel Xeon).", "r²SCAN+rVV10 elastic constants in VASP, 6 runs (99 to 100 atoms): 1,528 to 2,615 s each on 16 vCPUs (AMD EPYC, Intel Xeon).", "HSE06 levels in VASP, 4 runs (99 to 100 atoms): 159 to 283 s each on 16 vCPUs (AMD EPYC, Intel Xeon).", "r²SCAN optical spectrum in VASP, 4 runs (99 to 100 atoms): 460 to 799 s each on 16 vCPUs (AMD EPYC, Intel Xeon)."]}